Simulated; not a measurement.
{"formula": "SrRh2B2N", "space_group": "I4/mmm", "property": "optical response and colour of a metal", "method": {"name": "r²SCAN", "program": "dft", "known_error": "In our tests on 21 metals, its reflectance near 633 nm missed the measured one by 4 percentage points in the median, but by 19 to 28 in copper, TiN and AuAl₂, and in an earlier test by 38 in VN."}, "notes": ["The spectrum is that of independent particles, without local fields or spin–orbit coupling. The free electrons' damping isn't calculated, but taken as 0.1 eV. The transitions between bands are smeared by 0.1 eV, and their lifetimes, which would smooth peaks and dips, are left out.", "A reflectance is a flat surface's at normal incidence, and the colour is that of its mirror reflection in daylight. They and ε are means over polarisations. The film is free-standing and has that mean ε, and the sunlight is AM1.5G. The sphere is far smaller than the wavelength, and a value for a range is a mean over photon energy.", "The lowest plasmon is taken as the first energy at which ε₁ rises through zero with an ε₂ under 2, or under 5 if that zero is sharp. The strongest peak of energy loss can lie far higher. Over 8 eV ε₁ often grazes zero, so the plasmon can be many eV wide, and another zero could have counted. Its energy hasn't been tested against measurement."], "values": {"unscreened_plasma_energy_of_free_electrons_eV": 4.7, "least_unscreened_plasma_energy_over_polarisations_eV": 2.27, "polarisation_of_plasmon_and_onset": "across c", "lowest_plasmon_eV": 14.33, "interband_onset_eV": null, "reflectance_percent": {"450 nm": 46, "550 nm": 44, "633 nm": 48, "650 nm": 50}, "permittivity_at_633_nm": {"ε1": 2.9, "ε2": 15}, "interband_ε2": {"0.5 eV": 3.3, "0.75 eV": 9.6, "1 eV": 14, "1.25 eV": 13, "1.5 eV": 16, "2 eV": 14, "3 eV": 12, "5 eV": 5.7}, "colour_CIELAB": {"L*": 73, "a*": 2, "b*": -1, "C*": 2}, "sunlight_absorbed_by_an_opaque_piece_percent": 47, "daylight_through_a_10_nm_film_percent": 31, "width_of_hyperbolic_range_eV": 0.36, "absorption_of_a_small_sphere_in_water_um2_per_um3": {"400 to 700 nm": 18, "700 to 1350 nm": 6.9}, "mean_interband_ε2_from_800_to_2500_nm": 12}, "structure": {"cell": {"a": 3.851, "c": 10.154}, "sites": [["Sr", "2a", 0, 0, 0], ["Rh", "4d", 0, 0.5, 0.25], ["B", "4e", 0, 0, 0.3588], ["N", "2b", 0, 0, 0.5]], "relaxed_in": "r²SCAN", "starting_structure": "a calculated one, made by putting other elements into a structure from the Materials Project or the Crystallography Open Database and relaxing it with the learned potential PET-OMat"}, "ground_state": {"method": "r²SCAN", "program": "dft", "energy_above_hull_meV_per_atom": 0, "magnetic_order": "none"}, "notes_on_the_results": {"notes": ["The free electrons' plasma energy is 4.70 eV (5.5 across c and 2.3 along c). The plasmon is given for light polarised across c, where the crystal conducts best. That polarisation's ε₁ first rises through zero at 2.08 eV, but with an ε₂ of 11 that is too damped to count as a plasmon. The lowest zero that is sharp, or has little loss, is the plasmon at 14.33 eV. By axis, the lowest plasmons are: none under 8 eV (a zero at 2.08 eV is too damped) across c and 6.51 eV (a zero at 0.44 eV is too damped) along c.", "Up to 8 eV, the mean ε₂ of the transitions between bands has a local peak of 16 at 1.6 eV. For light polarised across c, the ε₂ of the transitions between bands is already over 1 at 0.3 eV, the lowest energy that is looked at, so no onset is given. A clear window, in which it stays under 1 just above the plasmon, is looked for only where the plasmon lies under 5 eV.", "At 633 nm, by axis, ε is −1.8 + 12i across c and 12 + 20i along c.", "The absorption of a small sphere of it in water has no strong, clear peak between 0.5 and 5 eV, but rises to 68 μm² per μm³ by 5 eV. The sphere's plasmon needs ε₁ near −3.5 and a small ε₂.", "From 0.49 eV to 0.85 eV the crystal is hyperbolic: ε₁ is negative for one polarisation and positive for another, and in both larger in size than ε₂. The loss matters least at 0.60 eV, where ε is −61 + 19i across c and 15 + 5.8i along c. Its lower end is set by the positive ε₁, and just beyond it ε is 5.0 + 5.7i along c. Its upper end is set by the negative ε₁, and just beyond it ε is −20 + 20i across c."]}, "run_times": {"this_property": ["r²SCAN single point with independent-particle optics (6 atoms, 864 k-points, 68 bands, k·p interpolation between the k-points): 45 s on 4 vCPUs (AMD EPYC)."]}}